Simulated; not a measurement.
{"formula": "ThCuPO", "space_group": "P4/nmm", "property": "band gap", "method": {"name": "HSE06, without phonons or spin–orbit coupling, but for the values that name the coupling", "program": "dft", "known_error": "In our tests HSE06 closed several narrow gaps, of up to 0.3 eV, and an optical one of 0.75 eV. A zero can also be false where the real crystal has a lower symmetry."}, "notes": ["The calculation keeps the crystal's symmetry, so it could miss a gap that needs orbitals or charges to order, or atoms to pair.", "The remaining notes are on the crystal's structure and ground state.", "r²SCAN puts Cu's and Ag's filled d levels too high, so such a compound's gap is typically 0.6 to 1.1 eV too narrow, and can close."], "structure": {"origin_choice": 2, "cell": {"a": 3.893, "c": 8.303}, "sites": [["Th", "2c", 0.25, 0.25, 0.3335], ["Cu", "2a", 0.75, 0.25, 0], ["P", "2c", 0.25, 0.25, 0.8319], ["O", "2b", 0.75, 0.25, 0.5]], "relaxed_in": "r²SCAN", "starting_structure": "a calculated one from the Materials Project"}, "values": {"band_gap_eV": 0.0, "band_gap_with_spin_orbit_eV": 0.0}, "ground_state": {"method": "r²SCAN", "program": "dft", "energy_above_hull_meV_per_atom": 0, "band_gap_eV": 0.0, "band_gap_with_spin_orbit_eV": 0.0, "magnetic_order": "none"}, "notes_on_the_results": {"notes": ["The valence and conduction bands overlap, by at least 0.28 eV.", "When HSE06 is made self-consistent with spin–orbit coupling, any gap is still under 0.05 eV."]}, "run_times": {"this_property": ["HSE06 single point with band energies (8 atoms, 128 k-points, bands at 4 k-points): 56 s on 16 vCPUs (AMD EPYC).", "HSE06 single point (8 atoms, 128 k-points): 20 s on 16 vCPUs (Intel Xeon).", "HSE06+SOC single point with band energies (8 atoms, 128 k-points, bands at 1 k-point): 4.0 min on 16 vCPUs (AMD EPYC).", "Together these used 85 vCPU-minutes."]}}